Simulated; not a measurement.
{"formula": "Ti3GaC", "space_group": "Pmmm", "property": "optical response and colour of a metal", "method": {"name": "r²SCAN", "program": "dft", "known_error": "In our tests on 21 metals, its reflectance near 633 nm missed the measured one by 4 percentage points in the median, but by 19 to 28 in copper, TiN and AuAl₂, and in an earlier test by 38 in VN."}, "notes": ["The spectrum is that of independent particles, without local fields or spin–orbit coupling. The free electrons' damping isn't calculated, but taken as 0.1 eV. The transitions between bands are smeared by 0.1 eV, and their lifetimes, which would smooth peaks and dips, are left out.", "A reflectance is a flat surface's at normal incidence, and the colour is that of its mirror reflection in daylight. They and ε are means over polarisations. The film is free-standing and has that mean ε, and the sunlight is AM1.5G. The sphere is far smaller than the wavelength, and a value for a range is a mean over photon energy.", "These are the figures of the magnetic order that is given, and can change much with that order. The plasma energy and colour can be far off if the moments are false.", "The lowest plasmon is taken as the first energy at which ε₁ rises through zero with an ε₂ under 2, or under 5 if that zero is sharp. The strongest peak of energy loss can lie far higher. Over 8 eV ε₁ often grazes zero, so the plasmon can be many eV wide, and another zero could have counted. Its energy hasn't been tested against measurement."], "caution": "The crystal's structure or ground state is in some doubt; see the notes after the results.", "values": {"unscreened_plasma_energy_of_free_electrons_eV": 2.94, "least_unscreened_plasma_energy_over_polarisations_eV": 2.26, "polarisation_of_plasmon_and_onset": "along a", "lowest_plasmon_eV": 13.92, "interband_onset_eV": null, "reflectance_percent": {"450 nm": 48, "550 nm": 50, "633 nm": 52, "650 nm": 52}, "permittivity_at_633_nm": {"ε1": 5.3, "ε2": 22}, "interband_ε2": {"0.5 eV": 36, "0.75 eV": 24, "1 eV": 20, "1.25 eV": 21, "1.5 eV": 23, "2 eV": 21, "3 eV": 15, "5 eV": 11}, "colour_CIELAB": {"L*": 76, "a*": 1, "b*": 2, "C*": 3}, "sunlight_absorbed_by_an_opaque_piece_percent": 48, "daylight_through_a_10_nm_film_percent": 23, "width_of_hyperbolic_range_eV": 0.0, "absorption_of_a_small_sphere_in_water_um2_per_um3": {"400 to 700 nm": 13, "700 to 1350 nm": 5.1}, "mean_interband_ε2_from_800_to_2500_nm": 23}, "structure": {"cell": {"a": 3.058, "b": 4.094, "c": 5.736}, "sites": [["Ti", "1a", 0, 0, 0], ["Ti", "2t", 0.5, 0.5, 0.2517], ["Ga", "1c", 0, 0, 0.5], ["C", "1e", 0, 0.5, 0]], "relaxed_in": "r²SCAN", "starting_structure": "a calculated one from the Alexandria database"}, "ground_state": {"method": "r²SCAN", "program": "dft", "energy_above_hull_meV_per_atom": 112, "magnetic_order": "antiferromagnetic"}, "notes_on_the_results": {"notes": ["The free electrons' plasma energy is 2.94 eV (3.9 along a, 2.3 along b and 2.3 along c). The plasmon is given for light polarised along a, where the crystal conducts best. That polarisation's ε₁ first rises through zero at 1.11 eV, but with an ε₂ of 16 that is too damped to count as a plasmon. The lowest zero that is sharp, or has little loss, is the plasmon at 13.92 eV.", "For light polarised along a, the ε₂ of the transitions between bands is already over 1 at 0.3 eV, the lowest energy that is looked at, so no onset is given. A clear window, in which it stays under 1 just above the plasmon, is looked for only where the plasmon lies under 5 eV.", "At 633 nm, depending on the polarisation, it reflects 48% along a, 54% along b and 53% along c, a contrast of 7 points by the unrounded values.", "The absorption of a small sphere of it in water has no strong, clear peak between 0.5 and 5 eV, but rises to 43 μm² per μm³ by 5 eV. The sphere's plasmon needs ε₁ near −3.5 and a small ε₂.", "From 4.24 eV to 5.61 eV, ε₁ is negative for one polarisation and positive for another, and that is the widest of several such stretches. But to count as hyperbolic it has to be larger in size than ε₂ in both, and no such range is 0.05 eV wide. Within that stretch it comes nearest at 4.72 eV, where ε is 0.83 + 9.5i along a, 1.8 + 10i along b and −2.0 + 12i along c.", "The remaining notes are on the crystal's structure and ground state.", "The crystal lies 112 meV per atom above another structure of this formula, one from OQMD in space group Cmcm.", "Only some starts reach its moments, and DFT often gives such a metal moments that the real one lacks, so this one's may not be real."]}, "run_times": {"this_property": ["r²SCAN single point with independent-particle optics (10 atoms, 576 k-points, 288-point k-mesh for the optics, 130 bands, k·p interpolation between the k-points, spin-polarised): 1.9 min on 16 vCPUs (Intel Xeon)."]}}